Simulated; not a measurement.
{"formula": "LiY4CuO8", "space_group": "Cmmm", "property": "spin–orbit splittings at the band edges", "method": {"name": "r²SCAN with spin–orbit coupling", "program": "dft", "known_error": "In our tests on 11 semiconductors with no atom heavier than tellurium, r²SCAN's split-off energies were typically 5% under the measured ones (in Carrier and Wei, arXiv:cond-mat/0403409), while its gaps are usually too narrow, and its spin splittings have had only one test against measurement (Sakano et al., arXiv:1205.3005)."}, "notes": ["The bands, and so the gap, were made self-consistent with spin–orbit coupling, with no atom moved.", "The crystal has an inversion, which with time reversal keeps every level twofold, so no band's spins are split.", "Coordinates of k are in the reciprocal axes of the conventional cell.", "The remaining notes are on the crystal's structure and ground state.", "In our tests on oxides and fluorides of Cu or Ag that is beyond divalent, the gap in r²SCAN was typically 45 to 65% narrower than HSE06's, which may itself be too wide."], "structure": {"cell": {"a": 5.417, "b": 11.59, "c": 5.417}, "sites": [["Li", "2a", 0, 0, 0], ["Y", "4i", 0, 0.35, 0], ["Y", "4j", 0, 0.1504, 0.5], ["Cu", "2c", 0.5, 0, 0.5], ["O", "8m", 0.25, 0.25, 0.2492], ["O", "8o", 0.2603, 0, 0.2605]], "relaxed_in": "r²SCAN", "starting_structure": "a guess, made by putting other elements into a known structure and scaling its cell"}, "values": {"r²SCAN_gap_without_the_coupling_eV": 0.89, "r²SCAN_gap_with_the_coupling_eV": 0.9, "valence_top_at": "near k = (0, 0.33, 0)", "conduction_bottom_at": "near k = (0.5, 0, 0.5)", "valence_spin_splitting_meV": 0, "valence_spin_splitting_coefficient_α_eV_Å": 0, "conduction_spin_splitting_meV": 0, "conduction_spin_splitting_coefficient_α_eV_Å": 0}, "ground_state": {"method": "r²SCAN", "program": "dft", "energy_above_hull_meV_per_atom": 36, "magnetic_order": "none"}, "notes_on_the_results": {"notes": ["Without the coupling, neither edge is a threefold level that lies clear of the other bands, so no split-off energy is given."]}, "run_times": {"this_property": ["r²SCAN+SOC single point with band energies (14 atoms, 96 k-points, with a search for the band edges over many further k-points): 11 s on 16 vCPUs (Intel Xeon)."]}}